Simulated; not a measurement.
{"formula": "Hg2GeS", "space_group": "R3m", "property": "electric field gradients and quadrupole couplings", "method": {"name": "r²SCAN+rVV10", "program": "dft", "known_error": "These runs use's own PAW data, which differ from the ground state's."}, "notes": ["The gradients are for atoms at rest. Vzz is the tensor's principal value of largest size. A coupling is the size of eQVzz/h, for the isotope's tabulated quadrupole moment Q (Stone, IAEA, INDC(NDS)-0833, 2021). A site's number counts its element's sites in the structure's order.", "Spin–orbit coupling is left out, which can move the gradients at and beside Hg. In our tests it moved some heavy elements' by next to nothing, and Bi's in Bi₂Se₃ by over half.", "The remaining notes are on the crystal's structure and ground state.", "Without spin–orbit coupling, a narrow gap in r²SCAN+rVV10 of a compound of Sb, Te, Hg or Tl can be too wide as well as too narrow.", "With spin–orbit coupling a gap in r²SCAN+rVV10 is usually too narrow, so it needn't be nearer the real one than the gap without."], "values": {"sites": {"Hg1": {"Vzz_1e21_V_per_m2": 1.02, "asymmetry": 0.04, "Vzz_axis": "along c", "isotope": "201Hg", "quadrupole_coupling_size_MHz": 9.56, "highest_NQR_line_MHz": 4.78}, "Hg2": {"Vzz_1e21_V_per_m2": 2.99, "asymmetry": 0.02, "Vzz_axis": "along c", "isotope": "201Hg", "quadrupole_coupling_size_MHz": 28.0, "highest_NQR_line_MHz": 14.0}, "Ge": {"Vzz_1e21_V_per_m2": -9.51, "asymmetry": 0.0, "isotope": "73Ge", "quadrupole_coupling_size_MHz": 45.1, "highest_NQR_line_MHz": 7.51}, "S": {"Vzz_1e21_V_per_m2": -1.65, "asymmetry": 0.01, "isotope": "33S", "quadrupole_coupling_size_MHz": 2.77, "highest_NQR_line_MHz": 1.38}}}, "structure": {"cell": {"a": 3.409, "c": 30.264}, "sites": [["Hg", "3a", 0, 0, 0], ["Hg", "3a", 0, 0, 0.4242], ["Ge", "3a", 0, 0, 0.5688], ["S", "3a", 0, 0, 0.8569]], "relaxed_in": "r²SCAN+rVV10", "starting_structure": "a calculated one from the Alexandria database"}, "ground_state": {"method": "r²SCAN+rVV10", "program": "dft", "energy_above_hull_meV_per_atom": 71, "magnetic_order": "none"}, "notes_on_the_results": {"notes": ["We haven't compared a gradient at Hg1 and Hg2 with measurement, so the known error doesn't cover it.", "The remaining notes are on the crystal's structure and ground state.", "The crystal's relaxation began in space group Cm with 4 atoms in the primitive cell, and ended within 0.03 Å of the higher symmetry of space group R3m."]}, "run_times": {"this_property": ["r²SCAN+rVV10 single point with electric field gradients (4 atoms, 363 k-points): 13 s on 4 vCPUs (Intel Xeon)."]}}